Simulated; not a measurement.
{"formula": "Sr3CaTi4O12", "space_group": "C2", "property": "electric field gradients and quadrupole couplings", "method": {"name": "r²SCAN", "program": "dft", "known_error": "In our tests on 74 crystals, 83 quadrupole couplings of various elements lay typically 10% from the measured ones, and within 25% four times in five, though small ones can be far off."}, "notes": ["The gradients are for atoms at rest. Vzz is the tensor's principal value of largest size. A coupling is the size of eQVzz/h, for the isotope's tabulated quadrupole moment Q (Stone, IAEA, INDC(NDS)-0833, 2021). A site's number counts its element's sites in the structure's order.", "The remaining notes are on the crystal's structure and ground state.", "The gap in r²SCAN is typically 20 to 30% too narrow, by our tests."], "caution": "Some of these results are doubtful; see the notes after them.", "values": {"sites": {"Sr1": {"Vzz_1e21_V_per_m2": 1.35, "asymmetry": 0.95, "isotope": "87Sr", "quadrupole_coupling_size_MHz": 9.93, "highest_NQR_line_MHz": 1.53}, "Sr2": {"Vzz_1e21_V_per_m2": -2.48, "asymmetry": 0.59, "isotope": "87Sr", "quadrupole_coupling_size_MHz": 18.3, "highest_NQR_line_MHz": 2.96}, "Ca": {"Vzz_1e21_V_per_m2": 0.82, "asymmetry": 0.55, "isotope": "43Ca", "quadrupole_coupling_size_MHz": 0.813, "highest_NQR_line_MHz": 0.169}, "Ti1": {"Vzz_1e21_V_per_m2": 0.36, "asymmetry": 0.92, "Vzz_axis": "at 22° to its shortest bond (to O)", "isotope": "49Ti", "quadrupole_coupling_size_MHz": 2.13, "highest_NQR_line_MHz": 0.414}, "Ti2": {"Vzz_1e21_V_per_m2": 0.51, "asymmetry": 0.86, "Vzz_axis": "at 65° to its shortest bond (to O)", "isotope": "49Ti", "quadrupole_coupling_size_MHz": 3.03, "highest_NQR_line_MHz": 0.598}, "O1": {"Vzz_1e21_V_per_m2": 1.77, "asymmetry": 0.2, "isotope": "17O", "quadrupole_coupling_size_MHz": 1.09, "highest_NQR_line_MHz": 0.326}, "O2": {"Vzz_1e21_V_per_m2": 1.44, "asymmetry": 0.12, "isotope": "17O", "quadrupole_coupling_size_MHz": 0.893, "highest_NQR_line_MHz": 0.267}, "O3": {"Vzz_1e21_V_per_m2": 1.59, "asymmetry": 0.53, "isotope": "17O", "quadrupole_coupling_size_MHz": 0.985, "highest_NQR_line_MHz": 0.282}, "O4": {"Vzz_1e21_V_per_m2": 1.65, "asymmetry": 0.62, "isotope": "17O", "quadrupole_coupling_size_MHz": 1.02, "highest_NQR_line_MHz": 0.287}, "O5": {"Vzz_1e21_V_per_m2": 1.67, "asymmetry": 0.1, "isotope": "17O", "quadrupole_coupling_size_MHz": 1.03, "highest_NQR_line_MHz": 0.309}, "O6": {"Vzz_1e21_V_per_m2": 1.73, "asymmetry": 0.1, "isotope": "17O", "quadrupole_coupling_size_MHz": 1.07, "highest_NQR_line_MHz": 0.32}, "O7": {"Vzz_1e21_V_per_m2": 1.74, "asymmetry": 0.89, "isotope": "17O", "quadrupole_coupling_size_MHz": 1.08, "highest_NQR_line_MHz": 0.289}}}, "structure": {"cell": {"a": 9.505, "b": 5.522, "c": 9.495, "beta": 109.28}, "sites": [["Sr", "2a", 0, 0, 0], ["Sr", "4c", 0.2499, 1.0025, 0.7498], ["Ca", "2b", 0, 0.4925, 0.5], ["Ti", "4c", 0.1251, 0.4971, 0.873], ["Ti", "4c", 0.1259, 0.9956, 0.3763], ["O", "2a", 0, 0.4681, 0], ["O", "2b", 0, 0.9411, 0.5], ["O", "4c", 0.0133, 0.2571, 0.7363], ["O", "4c", 0.0134, 0.7553, 0.2415], ["O", "4c", 0.2271, 0.2718, 0.5088], ["O", "4c", 0.2398, 0.761, 0.0085], ["O", "4c", 0.25, 0.5491, 0.7489]], "relaxed_in": "r²SCAN", "starting_structure": "a calculated one from the Materials Project"}, "ground_state": {"method": "r²SCAN", "program": "dft", "energy_above_hull_meV_per_atom": 10, "magnetic_order": "none"}, "notes_on_the_results": {"notes": ["Where the asymmetry is near 1, Vzz's sign and axis say little."]}, "run_times": {"this_property": ["r²SCAN single point with electric field gradients (20 atoms, 192 k-points): 15 s on 16 vCPUs (AMD EPYC)."]}}